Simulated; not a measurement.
{"step": "CF* → C* + F*", "face": "Co(0001)", "about": "Part of a network of reactions for the thermal atomic layer deposition of Co on itself. The slab was cut from the crystal at rev-vdW-DF2's lattice (a = 2.478, c = 4.003 Å), and is 6.0 Å thick, with its lowest 50% of atoms held. It's a magnet in rev-vdW-DF2, with up to 1.7 μB on an atom, and the learned potentials that proposed its structures take no spin. In rev-vdW-DF2's tests of this slab with Cl, CO and an adatom, a finer k-mesh than the energies' moved an energy of adsorption by up to 0.02 eV (1.2%), a wider cell (where the site was the same) by 0.01 eV (0.7%), and more held layers by 0.02 eV (0.9%), where the percentages are of those energies' mean size. r²SCAN+rVV10 makes the clean slab a stronger magnet than rev-vdW-DF2 does (1.80 μB an atom against 1.67), and can stand apart on it: counted from CH₄ and H₂, it puts a C atom 0.67 eV higher, against at most 0.13 on the pure metals without spin.", "method": "Plane-wave PAW DFT in our DFT code. rev-vdW-DF2 made the structures and vibrations, from starts that learned potentials proposed, and r²SCAN+rVV10, optB88-vdW and RPBE are single points on those structures. optB88-vdW is close kin to rev-vdW-DF2, so their agreement shows little, and RPBE has no dispersion, so it binds large fragments too weakly. A star marks what is adsorbed. Each fragment is alone in its cell on a clean face, where a film that grows is crowded and rough. Energies are electronic, with no zero-point energy unless they say so. The slab is Co64, with its lowest 32 atoms held, in a cell of 0.85 nm² by 22.5 Å, with a dipole correction. Its k-mesh is 2×2 shifted for structures and 3×3 shifted for energies, which are extrapolated from a Gaussian smearing of 0.2 eV. Each energy had a search for lower electronic states. rev-vdW-DF2's also tested for a magnet, and the other methods have spin only where it found one. Wavenumbers are with the slab held still, so by the reduced mass the stretch of a bond to one of its atoms is too low, by up to about half where that atom is much the lighter. Reactants and products are each at their lowest found, and apart, from runs that aren't among those timed here. Atoms count as bonded within 1.22 times the sum of their covalent radii plus 0.1 Å, and hollows of different stacking aren't told apart.", "search": "The learned potential PET-MAD began 18 scans and 40 guesses with the bonds half made, and refined the lowest, which it also tried at 24 other places. Another learned potential climbed from 32 copies of the lowest tops. DFT tried 2 of the lowest paths, and a lower one may exist. Moves between sites and conformers are taken to be faster than the step. One calculator jumped between all these structures, which is the likely cause of any warning on its trajectory's energy.", "known_errors": ["Against 15 barriers of small molecules on Ru, Rh, Ir and NiAl, derived from measurements (three are those of functionals that match molecular beams, one of them RPBE), the mean absolute error was 0.41 eV (46% of the mean size) in rev-vdW-DF2, 0.50 (55%) in r²SCAN+rVV10, 0.35 (39%) in optB88-vdW and 0.16 (18%) in RPBE. On average rev-vdW-DF2 put the 7 from the gas 0.56 eV (77%) too low, the 5 splittings on the surface 0.29 eV (31%) too low and the 3 recombinations 0.28 eV (22%) too high. In rev-vdW-DF2, 29 differences between them of over 0.2 eV (0.87 on average) were 58% off, and 86% had the right sign. So rev-vdW-DF2 missed our pass mark (0.2 eV and 25%, with differences under 50% off and 85% right in sign). RPBE met it. Trends between faces are barely tested. No measured case had a halogen, a precursor or a large ligand, or was on Mo or a silicide.", "A random 162 steps were searched again on PET-MAD alone, about three times as hard and from another seed. In rev-vdW-DF2 its top was over 0.1 eV lower (about 14% of a typical barrier) in 24, and that much higher in 11. Only 10 of the lower ones were converged saddles that lead to the products, and those were at most 0.5 eV lower.", "As a test of the program alone, VASP made r²SCAN+rVV10 single points on the same structures for 1099 steps of smaller fragments without spin. Its barriers differed from our DFT code's by a mean 0.004 eV (0.6% of their mean size), and by at most 0.03."], "outcome": "The top is a saddle that was converged on DFT's forces, with a negative curvature along its mode. DFT relaxations from its two sides gave the structures before and after it. Those could stop at 0.05 eV/Å, so either may be a shelf and no true minimum.", "top_above_the_reactants_eV": {"rev-vdW-DF2": 1.23, "r²SCAN+rVV10": 1.29, "optB88-vdW": 1.19, "RPBE": 1.35, "range": "0.16 eV, 13% of their mean size (0.10 eV without RPBE)"}, "reaction_energy_eV": {"rev-vdW-DF2": -0.19, "r²SCAN+rVV10": -0.42, "optB88-vdW": -0.25, "RPBE": 0.04, "range": "0.46 eV, 204% of their mean size (0.23 eV without RPBE)", "signs": "differ, but only by RPBE's"}, "rates": {"about": "By transition-state theory, at kT/h over the highest in free energy of the top and the two sides, with no tunnelling, diffusion or count of equivalent paths. Where two fragments meet, a constant is per site, and is to be multiplied by both coverages. The adsorbate's atoms vibrate harmonically on a rigid slab, with imaginary modes and those under 50 cm⁻¹ raised to that, which understates the entropy of what is loosely bound.", "°C": [200, 300, 400], "forward": {"rev-vdW-DF2_zero_point_change_to_the_top_eV": -0.05, "rev-vdW-DF2_prefactor_over_the_top_at_300_°C_per_s": "7.9e+12", "log10_rate_constant_per_s": {"rev-vdW-DF2": [0.2, 2.5, 4.1], "r²SCAN+rVV10": [-0.3, 2.0, 3.7], "optB88-vdW": [0.7, 2.8, 4.4], "RPBE": [-1.0, 1.4, 3.2], "range": [1.7, 1.4, 1.2], "range_without_RPBE": [1.0, 0.8, 0.7]}}, "backward": {"rev-vdW-DF2_zero_point_change_to_the_top_eV": -0.03, "rev-vdW-DF2_prefactor_over_the_top_at_300_°C_per_s": "1.0e+13", "log10_rate_constant_per_s": {"rev-vdW-DF2": [-1.9, 0.7, 2.6], "r²SCAN+rVV10": [-5.0, -1.8, 0.4], "optB88-vdW": [-2.1, 0.6, 2.4], "RPBE": [-0.8, 1.7, 3.4], "range": [4.2, 3.5, 3.0], "range_without_RPBE": [3.1, 2.5, 2.2]}}}, "in_rev-vdW-DF2": {"apart": {"CF*": "C to 3 Co", "C*": "C to 3 Co", "F*": "F to 3 Co"}, "along_the_path": {"before": {"eV_against_the_top_on_the_structures_mesh": -1.23, "parting_C1–F2_Å": 1.33, "bonded": "C to 3 Co"}, "top": {"eV_against_the_top_on_the_structures_mesh": 0.0, "parting_C1–F2_Å": 1.87, "bonded": "C to 3 Co; F to 1 Co"}, "after": {"eV_against_the_top_on_the_structures_mesh": -1.23, "parting_C1–F2_Å": 3.18, "bonded": "C to 3 Co; F to 3 Co"}}, "at_the_top": {"bonds_to_the_slab_Å": {"C1–Co(s)": [1.76, 1.77, 1.86], "F2–Co(s)": [2.0]}, "bader_charge_e": -0.95, "bader_charges_e": {"C1": -0.39, "F2": -0.56}, "work_function_eV": {"clean": 5.21, "with_it": 5.72}, "d_band_centre_of_the_bonded_atoms_when_clean_eV": -1.39, "moment_of_the_cell_μB": {"clean": 106.89, "with_it": 104.94}, "largest_move_of_a_slab_atom_Å": 0.1, "wavenumbers_cm-1": "226i 83 311 402 511 525", "structure_Å": "C1 0.00 0.00 1.02; F2 -0.01 1.55 2.07; Co(s) -1.31 -0.65 0.05; Co(s) 0.01 1.60 0.07; Co(s) 1.32 -0.65 0.05"}}, "run_times": ["a search for a fragment's poses with the learned potential PET-MAD (66 atoms): 107 s on 16 vCPUs (AMD EPYC).", "a search for a step's saddles with the learned potential PET-MAD (66 atoms): 850 s on 16 vCPUs (AMD EPYC).", "rev-vdW-DF2 search for a saddle and its ends in our DFT code, with the learned potential PET-MAD choosing the steps (66 atoms): 1,579 s on 16 vCPUs (Intel Xeon).", "rev-vdW-DF2 relaxation of a slab in our DFT code (64 atoms): 82 s on 16 vCPUs (Intel Xeon).", "rev-vdW-DF2 single point on a slab in our DFT code, with a search for lower electronic states, 3 runs (64 to 66 atoms): 138 to 294 s each on 16 vCPUs (Intel Xeon).", "r²SCAN+rVV10 single point on a slab in our DFT code, with a search for lower electronic states, 2 runs (64 to 66 atoms): 227 to 241 s each on 16 vCPUs (AMD EPYC).", "optB88-vdW single point on a slab in our DFT code, with a search for lower electronic states, 2 runs (64 to 66 atoms): 144 to 277 s each on 16 vCPUs (AMD EPYC, Intel Xeon).", "RPBE single point on a slab in our DFT code, with a search for lower electronic states, 2 runs (64 to 66 atoms): 124 to 227 s each on 16 vCPUs (AMD EPYC, Intel Xeon).", "searches for saddles and their ends with a learned potential, and not DFT (66 atoms): 12 s on one shared H100.", "rev-vdW-DF2 force constants of an adsorbate by finite differences in our DFT code (66 atoms): 440 s on 16 vCPUs (Intel Xeon)."]}